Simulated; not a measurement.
{"formula": "Ba(OH)I", "space_group": "Pnma", "property": "point defect", "of": {"defect": "I vacancy"}, "method": {"name": "r²SCAN+rVV10 supercell at one k-point, searched from several starting structures in PBEsol, corrected for its size, and set against HSE06's band edges", "program": "VASP 6.6.1, with our DFT code for the band edges and the permittivity, and pydefect 0.10.1 for the correction", "known_error": "Seven anion vacancies' levels were 0.6 eV from measured ones on average; formation energies were 0.5 eV off for Schottky and Frenkel pairs, nearly all in halides, and a like calculation of neutral oxygen vacancies was 0.8 eV off."}, "notes": ["Charges from +1 to −3 were calculated, in a supercell of 64 atoms whose images lie 12.0 Å apart. There, at one mean-value k-point, away from Γ, VASP relaxed ten defect structures with PBEsol, and then, with r²SCAN+rVV10, the best at each charge that the defect held. A relaxation stops, often at its first step in the second functional, once it is predicted to gain under 4 meV more in the first or 8 meV in the second, and that gain is counted. One that runs out of steps may have up to 50 meV left. The size correction (after Kumagai and Oba) uses a static permittivity of 7.2 to 9.9 by axis.", "The remaining notes are on the crystal's structure and ground state.", "The gap in r²SCAN+rVV10 is typically 20 to 30% too narrow, by our tests.", "With spin–orbit coupling a gap in r²SCAN+rVV10 is usually too narrow, so it needn't be nearer the real one than the gap without."], "caution": "Some of these results are doubtful; see the notes after them.", "structure": {"cell": {"a": 7.981, "b": 4.481, "c": 11.002}, "sites": [["Ba", "4c", 0.1884, 0.25, 0.0813], ["O", "4c", 0.3676, 0.25, 0.4646], ["H", "4c", 0.285, 0.25, 0.4005], ["I", "4c", 0.4695, 0.25, 0.8195]], "relaxed_in": "r²SCAN+rVV10", "starting_structure": "a calculated one from the Materials Project"}, "values": {"host_band_gap_eV": 5.27, "stable_charges": [1, 0, -1], "transition_levels": [{"charges": "+1/0", "above_valence_band_eV": 3.84, "below_conduction_band_eV": 1.43}, {"charges": "0/-1", "above_valence_band_eV": 4.8, "below_conduction_band_eV": 0.47}], "formation_energy_with_fermi_level_at_valence_band_top_eV": {"+1": -1.92, "0": 1.92, "-1": 6.72, "-2": 12.47}, "formation_energy_with_fermi_level_in_mid_gap_eV": 0.72, "growth_for_these_energies": {"favours_the_defect": "most", "chemical_potentials_from_elements_at_0_K_eV": {"I": -1.97}, "in_equilibrium_with": ["H₂ gas at 1000 K and 1 bar", "solid Ba(OH)₂ from the Materials Project", "solid Ba₄O₃I₂ from our own calculations"]}, "opposite_growth": {"chemical_potentials_from_elements_at_0_K_eV": {"I": -1.06}, "in_equilibrium_with": ["I₂ gas at 1000 K and 1 bar"], "adds_to_formation_energy_eV": 0.91}, "unpaired_electrons": {"+1": 0, "0": 1, "-1": 0}, "capture_of_a_carrier": {"charge_before": 0, "captures": "hole", "zero_phonon_line_eV": 3.84, "relaxation_energy_eV": 0.73, "mean_phonon_energy_meV": 40, "huang_rhys_factor": null, "classical_barrier_to_nonradiative_capture_eV": 3.34, "emission_peak_if_radiative_eV": 3.12, "emission_width_at_300_K_eV": 0.5}}, "ground_state": {"method": "r²SCAN+rVV10", "program": "our DFT code", "energy_above_hull_meV_per_atom": 0, "magnetic_order": "none"}, "notes_on_the_results": {"notes": ["Aligned by the mean electrostatic potential, HSE06's valence-band top lies 0.43 eV below r²SCAN+rVV10's, and its conduction-band bottom 0.15 eV above r²SCAN+rVV10's, whose gap is 4.70 eV with the supercell's settings. These values leave out spin–orbit coupling, which narrows the ground state's gap by 0.28 eV. Unless it is said below, a deep level stays put while those edges move, so its depth changes by that edge's shift.", "At a charge of +1, its 4 nearest H (at first 3.15 to 3.84 Å away) move about 0.05 Å outwards, and its 5 nearest Ba (at first 3.65 to 3.70 Å away) move about 0.15 Å outwards. At a charge of 0, with one unpaired electron and 54% of the atoms' spin on five Ba, its 4 nearest H (at first 3.15 to 3.84 Å away) move by under 0.05 Å on average, and its 5 nearest Ba (at first 3.65 to 3.70 Å away) move about 0.05 Å inwards. At a charge of −1, its 4 nearest H (at first 3.15 to 3.84 Å away) move about 0.1 Å inwards, and its 5 nearest Ba (at first 3.65 to 3.70 Å away) move about 0.15 Å inwards.", "At a charge of 0 the defect can capture a hole from the valence-band top, which frees 3.84 eV. The atoms then move, by 7.6 amu^½ Å in mass-weighted distance, and give 0.73 eV to phonons, so the emission peaks at 3.12 eV. Of that relaxation, 0.32 eV is the correction for the cell's size, mostly for the ions' polarisation beyond it. The motion and its forces are only those within the cell. By the forces that set off that motion, the phonons' mean energy is 40 meV, and so the Huang–Rhys factor is 18. That makes the band 0.40 eV wide at half its height in the cold, and 0.50 eV at 300 K. The two states' parabolas cross 3.3 eV up, which is the classical barrier to capture without light. Any error in HSE06's gap passes into these energies. Stiff modes rule the phonons' mean energy, and far softer ones the atoms' motion, so that Huang–Rhys factor can't be trusted. The hole is taken from its band's edge, though by this method it first traps itself in this crystal, by 0.57 eV, which would lower the zero-phonon line by as much. In our tests in GaN, this method's emission peaks were 0.15 to 0.9 eV too low.", "H₂, I₂ and O₂ are taken as no richer than at 1000 K and 1 bar, and all else is at 0 K. With the Fermi level less than 1.92 eV above the valence-band top its energy is below zero, so it would form until it had pushed the Fermi level back.", "HSE06 often makes so wide a gap too narrow, by a few tenths of an eV or, in the widest, by over 2 eV, so levels may lie further from one edge or both than is given, and one just inside the true gap may be missed. The edges' error also passes into the formation energies of charged states, and of those with a shallow or localised carrier."]}, "run_times": {"this_property": ["Our DFT code, r²SCAN single point, 2 runs (16 atoms): 10 s (30 k-points) and 23 s (108 k-points) on 4 vCPUs (AMD EPYC).", "Our DFT code, r²SCAN single point with band energies (16 atoms, 30 k-points, bands at 66 k-points): 23 s on 16 vCPUs (Intel Xeon).", "Our DFT code, r²SCAN single point with band energies, 2 runs (16 atoms, 30 k-points): 13 s (bands at 6 k-points) and 14 s (bands at 9 k-points) on 4 vCPUs (AMD EPYC).", "Our DFT code, HSE06 single point with band energies (16 atoms, 20 k-points, bands at 2 k-points): 66 s on 16 vCPUs (AMD EPYC).", "Our DFT code, r²SCAN single point with band energies (16 atoms, 72 k-points, bands at 4 k-points): 18 s on 4 vCPUs (Intel Xeon).", "Our DFT code, r²SCAN DFPT Γ-point phonons, permittivity and Born charges with their ground state (16 atoms, 30 k-points, further k-points of its own for the field's response): 44 s on 16 vCPUs (AMD EPYC).", "pydefect, finite-size charge corrections, 12 runs: 2 to 4 s each on 4 vCPUs (AMD EPYC), summing to 35 s.", "Its runs, timed or not, include those on the perfect crystal, and any on an element, but not those behind its hull of competing phases."]}}